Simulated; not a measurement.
{"formula": "RbEuBeF6", "space_group": "P2_1/m", "property": "magnetic ordering temperature, exchange couplings and magnons", "method": {"name": "r²SCAN+U (U = 5.4 eV on Eu) linear response, with a classical Monte Carlo", "program": "The DFT code and UppASD 6.0.2", "known_error": "Our tests had too few crystals with such spins to give its error."}, "notes": ["These values belong to the calculated collinear order, which may well not be the real one, and another order would have others.", "The spins are turned slightly, with all the electrons free to relax, and the energy is mapped on E = −Σ J e·e over pairs of unit vectors, so a positive J favours parallel spins.", "The response is on a k-mesh of 72 points, with 192 empty bands and a smearing of 0.05 eV.", "The remaining notes are on the crystal's structure and ground state.", "r²SCAN puts Eu's filled 4f levels too high, which narrows the gap of a compound of divalent Eu or closes it, and its volume can be 5% too small. It also binds trivalent Eu too weakly, by about 0.6 eV for each Eu atom beyond its usual error, in our test against measurement.", "Beside the open 4f shell of trivalent Ce, Eu or Yb, the gap in r²SCAN usually opens at the 4f levels, and was 4 to 8 times too narrow in our tests on five oxides.", "r²SCAN can choose the wrong magnetic order, or give one to a crystal that really has none."], "caution": "Some of these results are doubtful; see the notes after them.", "values": {"neel_temperature_K": null}, "structure": {"cell": {"a": 6.481, "b": 5.94, "c": 7.253, "beta": 113.29}, "sites": [["Rb", "2e", 0.0807, 0.25, 0.218], ["Eu", "2e", 0.3898, 0.25, 0.8191], ["Be", "2e", 0.7683, 0.25, 0.5349], ["F", "2e", 0.5644, 0.25, 0.5926], ["F", "2e", 0.9883, 0.25, 0.7286], ["F", "4f", 0.2351, 0.5395, 0.593], ["F", "4f", 0.3185, 0.5021, 0.0306]], "relaxed_in": "r²SCAN", "starting_structure": "a guess, made by putting other elements into another crystal's structure, and relaxing or resizing it with learned potentials"}, "ground_state": {"method": "r²SCAN", "program": "dft", "energy_above_hull_meV_per_atom": 0, "magnetic_order": "antiferromagnetic", "kind_of_order_is_decided_in_this_method": false}, "notes_on_the_results": {"notes": ["In this calculation it is an insulator. Its spins are Eu 6.00 μB, with what they induce around them.", "No coupling reaches 0.01 meV, so its spins are as good as free, and there are no values.", "In our tests this response put near neighbours' couplings up to about 4 meV too far in favour of the order that it started from. With couplings as weak as these, that can decide whether the order is stable, and raise its temperature and its magnons' energies and speeds.", "The remaining notes are on the crystal's structure and ground state.", "Its Eu has a moment of about 6 μB, which marks it as trivalent, or nearly so. The real trivalent ion has no moment in its ground state, since its orbital moment, which is left out here, cancels its spin. r²SCAN also puts its one empty majority-spin 4f level at or just above the Fermi level, which closes any real gap or makes it far too narrow.", "The magnetic order is undecided, since the lowest states are too close to rank with confidence.", "The gap depends on the order: in r²SCAN and on the same k-points, another state, with a net moment of 6.0 μB per formula unit, has a gap that is 0.06 eV narrower."]}, "run_times": {"this_property": ["r²SCAN+U single point (18 atoms, 60 k-points, spin-polarised, light settings): 24 s on 16 vCPUs (Intel Xeon).", "r²SCAN+U single point with exchange couplings (18 atoms, 72 k-points, spin-polarised): 5.9 min on 16 vCPUs (Intel Xeon).", "Together these used 1.7 vCPU-hours."]}}